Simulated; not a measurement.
{"step": "Si• + H₂ → Si–H + H", "site": "a dangling bond on Si, backed by three C", "place": "0.9 Å into the 4H-SiC from interface 1, the Si face, (0001), of 4H-SiC under Al₂O₃", "stack": "Al₂O₃ on 4H-SiC(0001)", "series": ["the step X• + H₂ → X–H + H (X is the site's own atom), at the dangling bonds in a stack of Al₂O₃ on 4H-SiC(0001)"], "model": "The clean cell has 285 atoms and is 11.1 × 11.1 Å in the plane. It repeats 12 Å of 4H-SiC and 12 Å of amorphous Al₂O₃, with no vacuum. The cell is a periodic stack of 12 Å of 4H-SiC(0001), at its own r²SCAN lattice in the plane, and 12 Å of amorphous Al₂O₃, of about 3.1 g/cm³. The channel's two faces have 13 Si–O, 7 C–Al, 6 C–O, 2 C–H and 2 Si–H bonds. The film has just enough oxygen to close every shell. The learned potentials NEP89 and PET-MAD melted the film and cooled it over about 90 ps, with restraints that kept the faces' chosen bonds, the layers and a small dipole, and kept it from crystallising. It was chosen from several such quenches for a clean gap and a weak field in the channel, in r²SCAN. r²SCAN made and undid 12 defects in it, to let it settle, and relaxed its atoms and its period. A real interface has many local structures, and this is only one model. The disorder of so small a cell leaves a built-in field of about 0.9 V/nm in the film, in HSE06, which shifts its levels with depth.", "method": "Plane-wave PAW DFT in our DFT code, with waves that fade out about a cutoff of 510 eV and end at 561, the one k-point (¼, ¼, ¼) and 0.01 eV of Gaussian smearing. A model of springs sketched routes for this step, with its possible partners and the sides from which they meet. A learned potential followed those, and proposed 3 routes. The meta-GGA r²SCAN took a single point at each one's top, and relaxed the ends of each, with all atoms free in a fixed lattice. It ran a climbing-image nudged elastic band of five inner images on 2 of them, and the one with about the lowest top is given, with a preference for the named bonds and for low ends. The screened hybrid HSE06 then relaxed that route's ends and band again. The values in the double range-separated hybrid HISS and the long-range corrected hybrid LC-ωPBE are single points on HSE06's structures. The values in r²SCAN+rVV10 and the GGA RPBE are single points on r²SCAN's structures. The periodic images of each stage's fitted dipole are removed by this study's own model of layered dielectrics. Every functional's start, top and end were solved with a search for lower electronic states. This is one step at one site of one model, and another mechanism can be lower. The energies have no vibrations, tunnelling or temperature.", "known_errors": "Against 10 measured activation energies of H₂'s reaction with dangling bonds and of the H's loss, with zero-point terms, HSE06 was 0.35 eV off on average (16% of their size). That missed our marks, but beat predicting no change between like cases. The others' mean misses were: HISS 0.36 eV (17%), r²SCAN 0.39 eV (18%). At the Si and Ge of a channel, its barriers counted from H₂ in the gas were on average 0.33 eV too low (21%), and its energies to free an H atom 0.48 eV too high (18%). Some of the measured barriers count from H₂ dissolved in the oxide, which could move that first error by 0.1 eV (6%) either way. Those are all in Si, SiGe, SiC or SiO₂, and no other material's, passivant's or step's energy was checked. In 162 cases drawn at random, a wider search from another seed found a top over 0.1 eV lower in r²SCAN for 11, by up to 1.05 eV (65% of its barrier). In 124 cases, VASP's r²SCAN barrier on the same structures differed by 0.01 eV on average (0.9%). A site alone was relaxed once from the clean stack's structure, with no search for lower forms. ", "notes": ["In HSE06 and r²SCAN the end reacted as it relaxed, so it was relaxed again with H286–H287 held apart, at about a learned potential's distance. It is no minimum, and energies that count from it depend on that distance.", "In HSE06 and r²SCAN the program warned that the band's barrier is doubtful.", "In HSE06 and r²SCAN no point of the path is higher than its end, which stands for the top.", "In r²SCAN the start's H₂ is stretched, so it is bound to the site and not free."], "conventions": "The reaction energy is the end's less the start's. Each is this route's own local minimum, with the reactants or the products side by side, and their lowest form can lie well under it. Atoms keep their numbers in the clean stack, but for added ones and the site's own H, which follow those, and z runs across the layers. Each near atom is given in one periodic image, so a bond may cross the cell's edge. An IAO charge is an atom's charge in our DFT code's intrinsic atomic orbitals.", "bonds_in_HSE06": {"broken": ["H286–H287"], "formed": ["Si136–H286"]}, "barrier_eV": {"HSE06": 0.26, "HISS": 0.23, "LC-ωPBE": 0.16, "r²SCAN": 0.23, "r²SCAN+rVV10": 0.23, "RPBE": 0.32}, "reverse_barrier_eV": {"HSE06": 0.0, "HISS": 0.0, "LC-ωPBE": 0.0, "r²SCAN": 0.0, "r²SCAN+rVV10": 0.0, "RPBE": 0.0}, "reaction_energy_eV": {"HSE06": 0.26, "HISS": 0.23, "LC-ωPBE": 0.16, "r²SCAN": 0.23, "r²SCAN+rVV10": 0.23, "RPBE": 0.32}, "eV over the neutral dangling bond alone and H₂ in the gas": {"start": {"HSE06": 0.92, "HISS": 0.9, "LC-ωPBE": 0.96, "r²SCAN": 0.86, "r²SCAN+rVV10": 0.76, "RPBE": 1.24}, "top": {"HSE06": 1.18, "HISS": 1.13, "LC-ωPBE": 1.12, "r²SCAN": 1.1, "r²SCAN+rVV10": 0.98, "RPBE": 1.56}, "end": {"HSE06": 1.18, "HISS": 1.13, "LC-ωPBE": 1.12, "r²SCAN": 1.1, "r²SCAN+rVV10": 0.98, "RPBE": 1.56}}, "eV over the neutral passivated site alone and a free H atom": {"start": {"HSE06": 0.13, "HISS": 0.21, "LC-ωPBE": 0.28, "r²SCAN": -0.04, "r²SCAN+rVV10": -0.11, "RPBE": 0.16}, "top": {"HSE06": 0.39, "HISS": 0.43, "LC-ωPBE": 0.44, "r²SCAN": 0.2, "r²SCAN+rVV10": 0.12, "RPBE": 0.49}, "end": {"HSE06": 0.39, "HISS": 0.43, "LC-ωPBE": 0.44, "r²SCAN": 0.2, "r²SCAN+rVV10": 0.12, "RPBE": 0.49}}, "reaction_energy_between_the_separated_parts_eV": {"HSE06": 0.79, "HISS": 0.69, "LC-ωPBE": 0.67, "r²SCAN": 0.9, "r²SCAN+rVV10": 0.87, "RPBE": 1.08}, "agreement_of_the_functionals": {"spread_of_the_barrier": "0.16 eV, or 62% of HSE06's barrier", "all_give_the_reaction_energy_one_sign": true}, "paths": {"HSE06": {"distance_along_it_angstrom": [0.0, 0.2, 0.44, 0.62, 0.84, 1.04, 1.26], "uncorrected_energy_eV": [0.0, 0.01, 0.04, 0.09, 0.21, 0.25, 0.26], "lengths_angstrom": {"Si136–H286": [1.97, 1.89, 1.81, 1.72, 1.57, 1.51, 1.48], "H286–H287": [0.77, 0.79, 0.81, 0.85, 1.12, 1.4, 1.68]}}, "r²SCAN": {"distance_along_it_angstrom": [0.0, 0.21, 0.38, 0.59, 0.79, 0.99, 1.17], "uncorrected_energy_eV": [0.0, 0.01, 0.03, 0.09, 0.19, 0.22, 0.23], "lengths_angstrom": {"Si136–H286": [1.91, 1.84, 1.79, 1.67, 1.55, 1.5, 1.48], "H286–H287": [0.78, 0.8, 0.82, 0.9, 1.16, 1.43, 1.68]}}}, "hydrogen's_vibrations_in_r²SCAN": {"moving_atoms_with_all_others_held": ["H286", "H287"], "harmonic_modes_per_cm": {"start": [381, 427, 692, 761, 886, 3455], "top": [305, 529, 647, 707, 790, 2166], "end": [305, 529, 647, 707, 790, 2166], "H₂ in the gas": [4437]}, "zero_point_energy_to_add_eV": {"barrier": {"H": -0.09, "D": -0.064}, "top_over_H₂_in_the_gas": {"H": 0.04, "D": 0.03}, "reverse_barrier": {"H": 0.0, "D": 0.0}, "reaction_energy": {"H": -0.09, "D": -0.064}}}, "electrons_in_HSE06": {"gap of 4H-SiC, eV": 3.13, "start": {"iao_charges": {"H286": 0.0, "H287": 0.02, "Si136": 0.82}, "hirshfeld_spins": {"Si136": 0.42, "H287": 0.08}, "localised orbitals over the valence edge of 4H-SiC": [{"eV": 1.35, "spin": "up", "filling": 1.0, "largest_shares": {"Si136": 0.32, "H286": 0.13, "H287": 0.1, "C133": 0.08}}, {"eV": 3.32, "spin": "down", "filling": 0.0, "largest_shares": {"Si136": 0.21, "H286": 0.08, "H287": 0.07, "C133": 0.04}}]}, "top": {"iao_charges": {"H286": -0.12, "H287": 0.03, "Si136": 0.94}, "hirshfeld_spins": {"H287": 0.47, "Al273": 0.09}, "localised orbitals over the valence edge of 4H-SiC": [{"eV": -0.35, "spin": "up", "filling": 1.0, "largest_shares": {"H287": 0.23, "H286": 0.07, "O155": 0.05, "O226": 0.05}}, {"eV": 3.02, "spin": "down", "filling": 0.0, "largest_shares": {"H287": 0.47}}]}, "end": {"iao_charges": {"H286": -0.12, "H287": 0.03, "Si136": 0.94}, "hirshfeld_spins": {"H287": 0.47, "Al273": 0.09}, "localised orbitals over the valence edge of 4H-SiC": [{"eV": -0.35, "spin": "up", "filling": 1.0, "largest_shares": {"H287": 0.23, "H286": 0.07, "O155": 0.05, "O226": 0.05}}, {"eV": 3.02, "spin": "down", "filling": 0.0, "largest_shares": {"H287": 0.47}}]}}, "ends_in_HSE06": {"start": [{"atom": "H286", "bonds_angstrom": {"H287": 0.774}}, {"atom": "H287", "bonds_angstrom": {"H286": 0.774}}, {"atom": "Si136", "bonds_angstrom": {"C133": 1.868, "C121": 1.881, "C122": 1.891}, "bond_angles_degrees": [110.7, 112.5, 112.8]}], "end": [{"atom": "H286", "bonds_angstrom": {"Si136": 1.484}}, {"atom": "H287", "bonds_angstrom": {}}, {"atom": "Si136", "bonds_angstrom": {"H286": 1.484, "C133": 1.874, "C121": 1.875, "C122": 1.88}, "bond_angles_degrees": [106.5, 107.0, 107.9, 111.4, 111.8, 112.1]}]}, "near_atoms_in_HSE06_angstrom": {"start": {"H287": [0.11, 0.18, -0.12], "H286": [-0.57, 0.49, -0.32], "Al273": [-0.08, -0.75, 1.96], "O152": [2.11, 0.5, -0.32], "O155": [-0.3, -2.17, -0.37], "O226": [0.45, 0.96, 2.06], "O191": [-1.79, -0.7, 1.48], "Si136": [-1.17, 1.1, -2.09], "O238": [1.53, -1.66, 1.64], "Si137": [1.9, 0.39, -2.0], "Si140": [-0.27, -1.9, -2.0], "C122": [0.59, 1.6, -2.58], "C121": [-1.54, -0.66, -2.64], "Al200": [-0.87, 2.09, 2.13], "O213": [-2.28, 1.87, 1.12], "Al264": [-3.1, 0.32, 0.79], "O165": [-3.18, -1.05, -0.42], "C133": [-2.45, 2.33, -2.68], "Si107": [0.59, 1.59, -4.51], "Si106": [-1.55, -0.64, -4.52], "Si118": [-2.42, 2.33, -4.54]}, "top, those over 0.1 Å from the start": {"H287": [0.0, 0.0, 0.0], "H286": [-1.14, 1.07, -0.6]}, "end, those over 0.1 Å from the start": {"H287": [0.0, 0.0, 0.0], "H286": [-1.14, 1.07, -0.6]}}, "other_routes_in_r²SCAN": ["Its top lies 0.05 eV over the given one's."], "run_times": ["r²SCAN relaxation in our DFT code (285 atoms): 49 s on 16 vCPUs (AMD EPYC).", "r²SCAN single point with a search for lower states in our DFT code, 4 runs (284 to 286 atoms): 80 to 255 s each on 16 vCPUs (AMD EPYC, Intel Xeon).", "sketches of the reaction's routes from a model of springs: 6 s on 2 vCPUs (AMD EPYC).", "searches for saddles and their ends with a learned potential, and not DFT (286 atoms): 26 s on one shared H100.", "r²SCAN single point in our DFT code, 3 runs (286 atoms): 48 to 81 s each on 16 vCPUs (AMD EPYC, Intel Xeon).", "r²SCAN relaxation of a reaction's end in our DFT code, 10 runs (284 to 286 atoms): 85 to 309 s each on 16 vCPUs (AMD EPYC, Intel Xeon).", "r²SCAN elastic band in our DFT code, 2 runs (286 atoms): 748 to 949 s each on 16 vCPUs (AMD EPYC).", "HSE06 relaxation in our DFT code (285 atoms): 221 s on 16 vCPUs (AMD EPYC).", "HSE06 single point with a search for lower states in our DFT code, 4 runs (284 to 286 atoms): 30 to 33 s each on one H200.", "HSE06 relaxation of a reaction's end in our DFT code (286 atoms): 714 s on 16 vCPUs (Intel Xeon).", "HSE06 relaxation of a reaction's end in our DFT code, 3 runs (284 to 286 atoms): 17 to 38 s each on one H200.", "HSE06 elastic band in our DFT code (286 atoms): 91 s on one H200.", "HISS single point with a search for lower states in our DFT code, 4 runs (284 to 286 atoms): 42 to 75 s each on one H200.", "RPBE single point with a search for lower states in our DFT code, 4 runs (284 to 286 atoms): 59 to 184 s each on 16 vCPUs (AMD EPYC, Intel Xeon).", "r²SCAN+rVV10 single point with a search for lower states in our DFT code, 4 runs (284 to 286 atoms): 79 to 163 s each on 16 vCPUs (AMD EPYC, Intel Xeon).", "LC-ωPBE single point with a search for lower states in our DFT code, 4 runs (284 to 286 atoms): 56 to 61 s each on one H200.", "r²SCAN displacements of hydrogen in our DFT code, 2 runs (286 atoms): 393 to 897 s each on 16 vCPUs (AMD EPYC, Intel Xeon)."]}